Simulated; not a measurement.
{"material": "TiN(001) on LiCl(001) (rock salt structure)", "family": "metal films on oxides and halides", "design": {"metal": "TiN(001)", "substrate": "LiCl(001)"}, "interface": "TiN(001) on LiCl(001) (rock salt structure)", "metal_structure": "rock salt", "model": "A clean film on a clean face, at 0 K. It is strained to a common cell with at least six of its atoms to a layer, and never to a smaller one or a multiple of that, even where the two lattices match, so it usually meets the face at many different sites. The work of adhesion is the work to part them, or twice the metal's surface energy if that is less. The contact angle follows from it by the Young–Dupré equation.", "method": "r²SCAN+rVV10 with PAW, in the DFT code. The learned potential PET-MAD searched for the face's reconstruction and the film's placing, and DFT relaxed the lowest that it found, with the ceramic's lower half held and the film's outer layers rigid. There is no dipole correction. The metal's surface energy is for the film's own strain, by r²SCAN+rVV10, with its own PAW datasets and a smooth cutoff centred on 510 eV. The crystal was strained in the plane as the film is, and its planes' spacing was relaxed. A slab of eight such planes, with one cell in the plane and so no room to reconstruct, was relaxed, and counted from that crystal. With no strain that method gives 1.77 J/m², against 1.78 at 450 eV in the DFT code. Each material's crystal and the ceramic's surface energy were calculated once beforehand, and aren't among this design's timed runs. The crystals are from the DFT code, and a surface energy whose method isn't given above is from the DFT code.", "check_against_measurements": {"summary": "The work of adhesion was compared with published wetting, mostly read at second hand (Harding 1970, Ogino 1973, Li 1992, Gladkikh 2015, and others). Nearly all is of liquid drops, whose works were divided by 0.78, the median ratio of the liquids' measured tensions to the calculated surface energies. On 46 pairs, changes were 0.73 J/m² off, against 0.84 for predicting none, but changes of substrate alone were no better than predicting none, and Fe, Co and Ni on silica came out about 1 J/m² too low. So the least change is supported only for a change of metal. A single contact angle, fitted to all pairs, does better, at 0.60. Pairs that reacted in the laboratory were left out, though some are allowed here, such as Ti on MgO. The angle was not scored, and the height and the barrier are unchecked. Three pairs that were found later, on Y₂O₃ and BaTiO₃, were missed by 0.4 to 0.6 J/m², and leave those figures nearly as they are. Only 16 of the listed crystals were compared, so the rest are unchecked, as are films of Sb, Bi and compounds.", "properties": {"work of adhesion": {"bar": "missed, with an error in a change of 0.73 J/m² where at most 0.45 was allowed, and 73% of signs right where 80% were needed", "least_change_taken_as_resolved": "0.8 J/m²"}}, "failed": {"a work of adhesion's change between two substrates": "an error in a change of 0.68 J/m², against a bar of 0.45 and 0.60 for predicting no change"}}, "warnings": ["The film is perfectly ordered, and none of its elements is let gather at a face. Its contact angle is only formal."], "caution": "Some of these results are doubtful; see the notes after them.", "work_of_adhesion_J_per_m2": 0.37, "work_to_part_J_per_m2": 0.37, "work_to_part_before_sides_relax_J_per_m2": 0.43, "work_to_part_by_PET_MAD_J_per_m2": 0.22, "given_back_as_sides_relax_J_per_m2": {"film": 0.03, "ceramic": 0.03}, "contact_angle_degrees": 139, "metal_surface_energy_J_per_m2": 1.48, "ceramic_surface_energy_mean_of_both_faces_J_per_m2": 0.29, "first_layer_above_highest_ceramic_atom_angstrom": 2.9, "first_layer_to_nearest_ceramic_atom": {"N–Cl": {"least_angstrom": 3.2, "mean_angstrom": 3.33, "film_atoms": 8, "film_atoms_near_the_least": 8, "near_means_within_angstrom": 0.35}, "N–Li": {"least_angstrom": 2.69, "mean_angstrom": 3.41, "film_atoms": 8, "film_atoms_near_the_least": 1, "near_means_within_angstrom": 0.35}, "Ti–Cl": {"least_angstrom": 3.04, "mean_angstrom": 3.48, "film_atoms": 8, "film_atoms_near_the_least": 3, "near_means_within_angstrom": 0.35}, "Ti–Li": {"least_angstrom": 3.38, "mean_angstrom": 3.55, "film_atoms": 8, "film_atoms_near_the_least": 8, "near_means_within_angstrom": 0.35}}, "in_the_top_angstrom_of_a_cell_of_the_bare_face": "1 Cl and 1 Li", "area_angstrom2": 64.5, "film_principal_strains": [-0.0495, -0.0495], "angle_as_laid_between_film_shortest_in_plane_bond_and_face_shortest_repeat_degrees": 26.6, "k_mesh": [3, 3, 1], "electron_barrier_with_HSE06_edges_eV": 2.57, "ceramic_HSE06_gap_on_its_mesh_eV": 7.9, "barrier_range_over_the_middle_atoms_eV": 0.18, "barrier_definition": "The bulk's HSE06 conduction edge, lined up on the electrostatic potential at the slab's middle atoms, less the slab's r²SCAN+rVV10 Fermi level. The range is the span of those atoms' line-ups. That span is between single sites of a thin, relaxed slab, and isn't the mean's error. In 173 test designs the innermost atoms alone moved the mean by at most about 0.25 eV.", "crystals": ["LiCl is indexed in Fm-3m, with a = 5.080 Å, as DFT relaxed it. It started from the Crystallography Open Database's entry 1010326, which PET-MAD relaxed first."], "structure_relaxed_by_PET_MAD": {"cell_angstrom": [[3.592, 7.184, 0.0], [-7.184, 3.592, 0.0], [0.0, 0.0, 28.583]], "elements": ["Cl", "Cl", "Cl", "Cl", "Cl", "Li", "Li", "Li", "Li", "Li", "Cl", "Cl", "Cl", "Cl", "Cl", "Li", "Li", "Li", "Li", "Li", "Cl", "Cl", "Cl", "Cl", "Cl", "Li", "Li", "Li", "Li", "Li", "Cl", "Cl", "Cl", "Cl", "Cl", "Li", "Li", "Li", "Li", "Li", "Ti", "Ti", "Ti", "Ti", "Ti", "Ti", "Ti", "Ti", "N", "N", "N", "N", "N", "N", "N", "N", "Ti", "Ti", "Ti", "Ti", "Ti", "Ti", "Ti", "Ti", "N", "N", "N", "N", "N", "N", "N", "N", "Ti", "Ti", "Ti", "Ti", "Ti", "Ti", "Ti", "Ti", "N", "N", "N", "N", "N", "N", "N", "N", "Ti", "Ti", "Ti", "Ti", "Ti", "Ti", "Ti", "Ti", "N", "N", "N", "N", "N", "N", "N", "N"], "positions_angstrom": [[-1.797, 5.385, 5.5], [-1.797, 8.977, 5.5], [-5.389, 5.385, 5.5], [1.795, 5.385, 5.5], [-1.797, 1.793, 5.5], [-3.594, 3.589, 5.667], [-3.594, 7.181, 5.667], [3.59, 7.181, 5.667], [-0.002, 3.589, 5.667], [-0.002, 7.181, 5.667], [-3.592, 3.592, 8.105], [-3.592, 7.184, 8.105], [0.0, 0.0, 8.105], [-0.0, 3.592, 8.105], [-0.0, 7.184, 8.105], [-1.796, 5.388, 8.105], [-1.796, 8.98, 8.105], [-5.388, 5.388, 8.105], [1.796, 5.388, 8.105], [-1.796, 1.796, 8.105], [-1.79, 5.368, 10.716], [-1.8, 8.992, 10.695], [-5.409, 5.399, 10.736], [1.787, 5.388, 10.726], [-1.773, 1.796, 10.733], [-3.588, 3.592, 10.642], [-3.603, 7.193, 10.662], [0.006, 0.014, 10.575], [-0.006, 3.592, 10.536], [0.001, 7.182, 10.661], [-3.57, 3.556, 13.381], [-3.635, 7.22, 13.312], [3.664, 7.239, 13.501], [-0.061, 3.586, 13.606], [0.006, 7.14, 13.335], [-1.828, 5.359, 13.103], [-1.783, 9.018, 13.068], [-5.412, 5.434, 13.149], [1.755, 5.38, 13.117], [-1.763, 1.775, 13.147], [-3.06, 11.464, 16.718], [-2.158, 8.777, 16.799], [-6.653, 13.278, 16.752], [-5.754, 10.578, 16.76], [-4.842, 7.878, 16.768], [-0.357, 12.371, 16.765], [-8.439, 9.686, 16.783], [-3.947, 14.173, 16.673], [-1.264, 10.571, 16.561], [-7.552, 11.483, 16.572], [-4.859, 12.374, 16.517], [-3.953, 9.667, 16.571], [-3.044, 6.986, 16.575], [-5.745, 15.078, 16.545], [-6.64, 8.791, 16.554], [-2.145, 13.266, 16.528], [-2.166, 13.268, 18.791], [-1.263, 10.581, 18.816], [-5.744, 15.062, 18.805], [-4.848, 12.379, 18.785], [-3.958, 9.683, 18.818], [-3.059, 6.98, 18.832], [-7.541, 11.478, 18.828], [-6.648, 8.774, 18.807], [-3.057, 11.474, 18.782], [-2.158, 8.78, 18.815], [-6.647, 13.272, 18.794], [-5.749, 10.578, 18.798], [-4.851, 7.88, 18.802], [-0.361, 12.372, 18.8], [-8.441, 9.679, 18.808], [-3.952, 14.168, 18.769], [-3.055, 11.476, 20.971], [-2.157, 8.782, 20.971], [-6.647, 13.272, 20.971], [-5.749, 10.578, 20.971], [-4.851, 7.884, 20.971], [-0.361, 12.374, 20.971], [-8.443, 9.68, 20.971], [-3.953, 14.17, 20.971], [-1.259, 10.578, 20.971], [-7.545, 11.476, 20.971], [-4.851, 12.374, 20.971], [-3.953, 9.68, 20.971], [-3.055, 6.986, 20.971], [-5.749, 15.068, 20.971], [-6.647, 8.782, 20.971], [-2.157, 13.272, 20.971], [-2.157, 13.272, 23.083], [-1.259, 10.578, 23.083], [-5.749, 15.068, 23.083], [-4.851, 12.374, 23.083], [-3.953, 9.68, 23.083], [-3.055, 6.986, 23.083], [-7.545, 11.476, 23.083], [-6.647, 8.782, 23.083], [-3.055, 11.476, 23.083], [-2.157, 8.782, 23.083], [-6.647, 13.272, 23.083], [-5.749, 10.578, 23.083], [-4.851, 7.884, 23.083], [-0.361, 12.374, 23.083], [-8.443, 9.68, 23.083], [-3.953, 14.17, 23.083]]}, "structure_relaxed_by_DFT": {"cell_angstrom": [[3.592, 7.184, 0.0], [-7.184, 3.592, 0.0], [0.0, 0.0, 28.583]], "elements": ["Cl", "Cl", "Cl", "Cl", "Cl", "Li", "Li", "Li", "Li", "Li", "Cl", "Cl", "Cl", "Cl", "Cl", "Li", "Li", "Li", "Li", "Li", "Cl", "Cl", "Cl", "Cl", "Cl", "Li", "Li", "Li", "Li", "Li", "Cl", "Cl", "Cl", "Cl", "Cl", "Li", "Li", "Li", "Li", "Li", "Ti", "Ti", "Ti", "Ti", "Ti", "Ti", "Ti", "Ti", "N", "N", "N", "N", "N", "N", "N", "N", "Ti", "Ti", "Ti", "Ti", "Ti", "Ti", "Ti", "Ti", "N", "N", "N", "N", "N", "N", "N", "N", "Ti", "Ti", "Ti", "Ti", "Ti", "Ti", "Ti", "Ti", "N", "N", "N", "N", "N", "N", "N", "N", "Ti", "Ti", "Ti", "Ti", "Ti", "Ti", "Ti", "Ti", "N", "N", "N", "N", "N", "N", "N", "N"], "positions_angstrom": [[-1.797, 5.385, 5.5], [-1.797, 8.977, 5.5], [-5.389, 5.385, 5.5], [1.795, 5.385, 5.5], [-1.797, 1.793, 5.5], [-3.594, 3.589, 5.667], [-3.594, 7.181, 5.667], [3.59, 7.181, 5.667], [-0.002, 3.589, 5.667], [-0.002, 7.181, 5.667], [-3.592, 3.592, 8.105], [-3.592, 7.184, 8.105], [0.0, 0.0, 8.105], [0.0, 3.592, 8.105], [0.0, 7.184, 8.105], [-1.796, 5.388, 8.105], [-1.796, 8.98, 8.105], [-5.388, 5.388, 8.105], [1.796, 5.388, 8.105], [-1.796, 1.796, 8.105], [-1.786, 5.378, 10.642], [-1.784, 8.981, 10.622], [-5.38, 5.394, 10.662], [1.801, 5.384, 10.642], [-1.773, 1.789, 10.677], [-3.558, 3.568, 10.691], [-3.596, 7.181, 10.666], [0.01, 0.035, 10.684], [-0.015, 3.563, 10.668], [0.039, 7.19, 10.681], [-3.559, 3.554, 13.229], [-3.606, 7.218, 13.165], [3.686, 7.21, 13.25], [-0.027, 3.596, 13.318], [0.03, 7.133, 13.194], [-1.824, 5.326, 13.07], [-1.725, 8.985, 13.013], [-5.394, 5.45, 13.165], [1.796, 5.399, 13.072], [-1.694, 1.743, 13.419], [-3.089, 11.468, 16.366], [-2.186, 8.782, 16.468], [-6.678, 13.288, 16.4], [-5.78, 10.585, 16.409], [-4.864, 7.876, 16.427], [-0.376, 12.374, 16.427], [-8.457, 9.693, 16.447], [-3.966, 14.176, 16.332], [-1.29, 10.574, 16.268], [-7.58, 11.488, 16.29], [-4.892, 12.376, 16.08], [-3.979, 9.666, 16.263], [-3.066, 6.988, 16.311], [-5.768, 15.089, 16.218], [-6.661, 8.794, 16.238], [-2.161, 13.266, 16.162], [-2.194, 13.27, 18.398], [-1.283, 10.591, 18.463], [-5.759, 15.059, 18.432], [-4.864, 12.386, 18.35], [-3.983, 9.695, 18.459], [-3.082, 6.982, 18.485], [-7.552, 11.485, 18.474], [-6.667, 8.774, 18.445], [-3.08, 11.481, 18.487], [-2.179, 8.786, 18.516], [-6.665, 13.277, 18.496], [-5.769, 10.584, 18.498], [-4.873, 7.884, 18.504], [-0.383, 12.376, 18.504], [-8.462, 9.682, 18.51], [-3.973, 14.171, 18.479], [-3.075, 11.479, 20.681], [-2.177, 8.785, 20.681], [-6.667, 13.275, 20.681], [-5.769, 10.581, 20.681], [-4.871, 7.887, 20.681], [-0.381, 12.377, 20.681], [-8.463, 9.683, 20.681], [-3.973, 14.173, 20.681], [-1.279, 10.581, 20.681], [-7.565, 11.479, 20.681], [-4.871, 12.377, 20.681], [-3.973, 9.683, 20.681], [-3.075, 6.989, 20.681], [-5.769, 15.071, 20.681], [-6.667, 8.785, 20.681], [-2.177, 13.275, 20.681], [-2.177, 13.275, 22.793], [-1.279, 10.581, 22.793], [-5.769, 15.071, 22.793], [-4.871, 12.377, 22.793], [-3.973, 9.683, 22.793], [-3.075, 6.989, 22.793], [-7.565, 11.479, 22.793], [-6.667, 8.785, 22.793], [-3.075, 11.479, 22.793], [-2.177, 8.785, 22.793], [-6.667, 13.275, 22.793], [-5.769, 10.581, 22.793], [-4.871, 7.887, 22.793], [-0.381, 12.377, 22.793], [-8.463, 9.683, 22.793], [-3.973, 14.173, 22.793]]}, "notes_on_the_results": {"warnings": ["To fit the cell, the film's area is reduced by over 5%. The metal's surface energy is that strained film's. The comparison with measurements used unstrained ones, so it doesn't test this one.", "The work to part, the contact angle and any cap on the work of adhesion are the strained film's too. A thick film or a drop would shed the strain, and its values would need a less strained cell."]}, "run_times": ["search of a film's placings with PET-MAD (104 atoms): 56 s on 16 vCPUs (Intel Xeon).", "r²SCAN+rVV10 relaxation of a slab, 5 runs (40 to 104 atoms): 37 to 118 s each on 16 vCPUs (AMD EPYC, Intel Xeon).", "r²SCAN+rVV10 relaxation of a joined cell (104 atoms): 213 s on 16 vCPUs (AMD EPYC).", "r²SCAN+rVV10 relaxation of a bare slab, 2 runs (40 atoms): 19 to 55 s each on 16 vCPUs (AMD EPYC).", "r²SCAN+rVV10 relaxation of a bare film in the DFT code, 2 runs (64 atoms): 86 to 89 s each on 16 vCPUs (AMD EPYC).", "r²SCAN+rVV10 single point of a crystal (2 atoms): 3 s on 16 vCPUs (AMD EPYC).", "HSE06 single point of a crystal (2 atoms): 6 s on 16 vCPUs (AMD EPYC).", "r²SCAN+rVV10 single point of a joined cell (104 atoms): 42 s on 16 vCPUs (AMD EPYC).", "r²SCAN+rVV10 relaxation of a metal's crystal and slab, 2 runs (16 atoms): 81 to 83 s each on 16 vCPUs (Intel Xeon)."]}